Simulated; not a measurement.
{"formula": "C8H12CuN6O4", "space_group": "P-1", "property": "refractive index and optical absorption", "method": {"name": "r²SCAN+rVV10 by independent particles, moved to HSE06's gap, without excitons, local fields, phonons or spin–orbit coupling", "program": "dft", "known_error": "We have no test on magnets, and in our tests on 54 other crystals with direct gaps over 1.2 eV, it missed the refractive index measured below the gap by 3% on average."}, "notes": ["In a magnet one shift for all transitions is crude, and those within an ion's own shell, which colour many such crystals, are missing. Local fields, which are strong in a molecule or a molecular ion, would lower the index most along its bonds, and can halve the birefringence, though they hardly changed a carbonate's.", "The onsets share the error of HSE06's gap. In our tests on nine magnetic oxides of copper, HSE06's gap was always wider than the measured one, by 1.4 eV on average.", "Coordinates of k are in the reciprocal axes of the conventional cell.", "The remaining notes are on the crystal's structure and ground state.", "Without a U, the gap in r²SCAN+rVV10 of a compound with moments on an open d shell can be several times too narrow.", "r²SCAN+rVV10 can choose the wrong magnetic order, or give one to a crystal that really has none."], "caution": "The crystal's structure or ground state is in some doubt; see the notes after the results.", "structure": {"cell": {"a": 7.758, "b": 8.122, "c": 9.757, "alpha": 83.43, "beta": 77.97, "gamma": 78.54}, "sites": [["Cu", "2i", 0.1849, 0.4224, 0.365], ["C", "2i", 0.0718, 0.4045, 0.8133], ["C", "2i", 0.0833, 0.7308, 0.011], ["C", "2i", 0.1936, 0.6481, 0.0986], ["C", "2i", 0.207, 0.1299, 0.5843], ["C", "2i", 0.2463, 0.2399, 0.9864], ["C", "2i", 0.32, 0.0461, 0.6694], ["C", "2i", 0.3767, 0.9201, 0.2931], ["C", "2i", 0.4403, 0.2501, 0.5416], ["O", "2i", 0.0089, 0.8114, 0.6932], ["O", "2i", 0.0638, 0.6218, 0.5499], ["O", "2i", 0.4187, 0.5056, 0.3082], ["O", "2i", 0.4982, 0.2985, 0.1804], ["N", "2i", 0.0839, 0.3045, 0.9316], ["N", "2i", 0.0954, 0.5638, 0.2086], ["N", "2i", 0.1179, 0.7379, 0.5999], ["N", "2i", 0.2838, 0.257, 0.5042], ["N", "2i", 0.4596, 0.5801, 0.7788], ["N", "2i", 0.4666, 0.1245, 0.6414], ["H", "2i", 0.0784, 0.1062, 0.5758], ["H", "2i", 0.1077, 0.8049, 0.9125], ["H", "2i", 0.185, 0.4513, 0.7485], ["H", "2i", 0.2192, 0.251, 0.0992], ["H", "2i", 0.294, 0.1078, 0.9647], ["H", "2i", 0.2737, 0.8528, 0.3526], ["H", "2i", 0.3132, 0.937, 0.7427], ["H", "2i", 0.3353, 0.6413, 0.0877], ["H", "2i", 0.3283, 0.0552, 0.2935], ["H", "2i", 0.347, 0.3149, 0.936], ["H", "2i", 0.4104, 0.8836, 0.1853], ["H", "2i", 0.4634, 0.6698, 0.5006]], "relaxed_in": "r²SCAN+rVV10", "starting_structure": "a measured one from the Crystallography Open Database"}, "values": {"refractive_index_at_long_wavelengths": 1.69, "electronic_permittivity": 2.87, "refractive_index_at_589_nm": 1.73, "refractive_index_at_589_nm_by_polarisation": {"at 39° from b": 1.65, "at 39° from c": 1.71, "at 15° from a": 1.82}, "birefringence_at_long_wavelengths": 0.134, "birefringence_at_589_nm": 0.165, "abbe_number": 23, "onset_of_direct_absorption_at_1_per_μm_eV": 3.68, "onset_above_band_gap_eV": 0.16, "onset_of_direct_absorption_at_10_per_μm_eV": 3.73, "direct_absorption_at_589_nm_per_μm": 0, "efficiency_of_an_ideal_solar_cell_0.5_μm_thick_by_direct_absorption_percent": 0.6}, "ground_state": {"method": "r²SCAN+rVV10", "program": "dft", "energy_above_hull_meV_per_atom": 384, "magnetic_order": "ferromagnetic", "kind_of_order_is_decided_in_this_method": false}, "notes_on_the_results": {"notes": ["Every transition is moved up by 1.53 eV, which makes the least direct gap 3.68 eV, as in HSE06. The band gap in HSE06 is 3.52 eV, and without a phonon or the flip of a spin nothing is absorbed between the two.", "The transition across r²SCAN+rVV10's least direct gap, at the zone-boundary point k = (0, 0.5, 0.5), is weak: its Kane energy 2|p|²/m is 0.23 eV, as a mean over polarisations. That is summed over the 2 transitions within about 0.03 eV of the lowest. The first transition at that point whose mean Kane energy is 1 eV or more lies 2.60 eV higher. But absorption is strong just above that gap, so the transition across the least direct gap doesn't describe the edge.", "Some polarisation reaches 1 per μm at 3.68 eV, and at 4.02 eV all of them do, a spread of 0.34 eV. The first polarisation lies at 20° from a and the last at 23° from b, 86° apart.", "Up to 11 eV, the mean ε₂, smoothed by 0.1 eV, has 5 peaks, of which the lowest in energy and the most prominent are 1.7 at 3.8 eV, 3.7 at 6.9 eV, 4.3 at 7.4 eV and 1.5 at 9.2 eV.", "The remaining notes are on the crystal's structure and ground state.", "Its volume ends 8% smaller than in the measured structure from which it began. The calculation leaves out thermal and zero-point expansion.", "The magnetic order is undecided, since the lowest states are too close to rank with confidence.", "The gap depends on the order: in r²SCAN+rVV10 and on the same k-points, another state, with opposed spins and no net moment, has a gap that is 0.09 eV wider."]}, "run_times": {"this_property": ["HSE06 single point with band energies (62 atoms, 18 k-points, bands at 6 k-points, spin-polarised): 1.8 min on 32 vCPUs (Intel Xeon).", "r²SCAN+rVV10 single point with independent-particle optics (62 atoms, 90 k-points, 45-point k-mesh for the optics, 264 bands, k·p interpolation between the k-points, spin-polarised): 2.1 min on 16 vCPUs (AMD EPYC).", "r²SCAN+rVV10 single point with independent-particle optics (62 atoms, 90 k-points, 1 k-point for the optics, 80 empty bands, spin-polarised): 3.8 min on 16 vCPUs (Intel Xeon).", "Together these used 2.5 vCPU-hours."]}}